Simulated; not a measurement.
{"formula": "C6H6Br2", "space_group": "P3_221", "property": "relaxed structure and formation energy", "method": {"name": "r²SCAN+rVV10", "program": "dft", "known_error": "On molecular and organic crystals with hydrogen in our tests, none with a Hubbard U, it put 14 formation energies 0.1 eV per atom below their measured enthalpies, and made volumes 5% too small, on average. Its competing phases and elements may have used any of our builds. Put on one zero, their energies agreed within 0.13 meV per atom in nine of ten, but about one magnetic run in fifty ended in another state."}, "notes": ["A learned potential took the relaxation's first steps, and DFT finished it. No distortion of lower symmetry was looked for, except any that an order of spins or orbitals brings, so the crystal may be unstable against one.", "The hull is built from a list of measured and predicted phases of these elements, in the same method. Most of those were relaxed by a learned potential and then loosely by DFT, which in a few left the potential's cell as it was.", "The formation energy leaves out zero-point energy, which matters with so much hydrogen.", "The cohesive energy is relative to free atoms, and not to free molecules.", "An organic compound can lie far above the hull and still keep, since its bonds change only over high barriers.", "The groups are judged by their atoms' distances, and leave out bonds to metals.", "A label such as C1 counts that element's sites, in the structure's order.", "The formation energy is relative to graphite, H₂ molecules and solid Br₂.", "In a crystal of molecules, the gap in r²SCAN+rVV10 was typically 35 to 45% narrower than by G₀W₀ in our tests."], "values": {"formation_energy_eV_per_atom": -0.018, "energy_above_hull_meV_per_atom": 150, "cohesive_energy_eV_per_atom": 4.53, "band_gap_eV": 2.18, "gap_is_direct": false, "least_direct_gap_eV": 2.26, "density_g_per_cm3": 2.23, "volume_Å3_per_atom": 12.68, "magnetic_order": "none", "covalent_groups_of_non_metals_per_formula_unit": {"C6H6": 1, "Br2": 1}, "dimensions_of_bonding": 0, "is_polar": false, "nearest_neighbours_Å": {"C–H": 1.08, "Br–Br": 2.36}, "neighbours": {"C1, C2, C3 and C4": "1 H at 1.08 Å and 2 C at 1.39 to 1.40 Å (C–C–C 120°)", "H1, H2, H3 and H4": "1 C at 1.08 Å", "Br": "1 Br at 2.36 Å"}, "lowest_mixture_of_other_formulas": [{"formula": "CH4", "space_group": "I-43m", "share_of_atoms": 0.357, "formation_energy_eV_per_atom": -0.258, "structure_is_from": "the Materials Project"}, {"formula": "C", "share_of_atoms": 0.357}, {"formula": "HBr", "space_group": "Cmc2_1", "share_of_atoms": 0.286, "formation_energy_eV_per_atom": -0.264, "structure_is_from": "the Materials Project"}], "energy_above_that_mixture_meV_per_atom": 150}, "structure": {"cell": {"a": 8.515, "c": 8.484}, "sites": [["C", "3a", 0.1195, 0, "2/3"], ["C", "3a", 0.4472, 0, "2/3"], ["C", "6c", 0.1217, 0.8414, 0.6334], ["C", "6c", 0.159, 0.4446, 0.2987], ["H", "3a", -0.0078, 0, "2/3"], ["H", "3a", 0.5745, 0, "2/3"], ["H", "6c", -0.004, 0.7172, 0.609], ["H", "6c", 0.2835, 0.5703, 0.2745], ["Br", "6c", 0.0453, 0.3904, 0.9669]], "relaxed_in": "r²SCAN+rVV10", "before_relaxation": {"source": "a measured one from the Crystallography Open Database", "space_group": "P3_221", "cell": {"a": 8.721, "c": 8.701}, "sites": [["C", "3a", 0.1421, 0, "2/3"], ["C", "3a", 0.456, 0, "2/3"], ["C", "6c", 0.1364, 0.8389, 0.6458], ["C", "6c", 0.1549, 0.4588, 0.312], ["H", "3a", 0.0331, 0, "2/3"], ["H", "3a", 0.5649, 0, "2/3"], ["H", "6c", 0.0279, 0.7312, 0.6326], ["H", "6c", 0.2607, 0.5686, 0.2965], ["Br", "6c", 0.0365, 0.374, 0.9617]]}}, "measured": ["Measured at 123 K: a = 8.721 Å and c = 8.701 Å (Vasilyev et al., Chemical Communications, 2001; COD 7114849). The relaxed volume is 7.0% smaller. In the measured cell, the relaxed fractional coordinates put every atom but H within 0.20 Å of its measured place, and every H within 0.36 Å. A measured place of H is often rough, above all where it was found with X-rays, which hardly see H and put it too near the atom that it is bonded to. One Br atom's nearest Br in the measured crystal lies at 2.30 Å, and in the relaxed one those two lie 2.36 Å apart. Either the calculation or the measurement may be at fault, since published coordinates are often much less sure than the cell."], "notes_on_the_results": {"notes": ["Its volume ends 7% smaller than in the measured structure from which it began. The calculation leaves out thermal and zero-point expansion.", "The strongest bonds, judged by their lengths, form separate C₆H₆ and Br₂ groups, and the shortest contact between those is H–H at 2.64 Å. That joins two of one kind of part, and not parts of different kinds. Between atoms other than H it is C–Br at 2.94 Å.", "No other structure of this formula was found to lie lower.", "No moments survive from a start with parallel spins.", "The band gap is indirect, from M to L. The least direct gap lies at a point near k = (0, 0, 0.4). Here k is in the reciprocal axes of the conventional cell."]}, "run_times": {"relaxation_and_ground_state": ["The learned potential PET-MAD, first guess at the structure, which DFT may not use (42 atoms): 22 s on 4 vCPUs (AMD EPYC).", "r²SCAN+rVV10 single point (42 atoms, 18 k-points, spin-polarised): 16 s on 16 vCPUs (Intel Xeon).", "r²SCAN+rVV10 relaxation, 2 runs (42 atoms): 15 s (18 k-points, 9 steps) and 19 s (5×5×5 k-mesh, 2 steps) on 16 vCPUs (Intel Xeon).", "r²SCAN+rVV10 single point with band energies, 3 runs (42 atoms, 18 k-points): from 8 s (bands at 15 k-points) to 21 s (bands at 53 k-points) on 16 vCPUs (Intel Xeon), summing to 47 s.", "Together these used 27 vCPU-minutes."]}}